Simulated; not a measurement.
{"formula": "Nb6IrGa", "space_group": "Pm-3", "property": "electric field gradients and quadrupole couplings", "method": {"name": "r²SCAN", "program": "dft", "known_error": "In our tests on 74 crystals, 83 quadrupole couplings of various elements lay typically 10% from the measured ones, and within 25% four times in five, though small ones can be far off."}, "notes": ["The gradients are for atoms at rest. Vzz is the tensor's principal value of largest size. A coupling is the size of eQVzz/h, for the isotope's tabulated quadrupole moment Q (Stone, IAEA, INDC(NDS)-0833, 2021).", "Spin–orbit coupling is left out, which can move the gradients at and beside Ir. In our tests it moved some heavy elements' by next to nothing, and Bi's in Bi₂Se₃ by over half."], "caution": "Some of these results are doubtful; see the notes after them.", "structure": {"cell": {"a": 5.152}, "sites": [["Nb", "6f", 0.2455, 0, 0.5], ["Ir", "1a", 0, 0, 0], ["Ga", "1b", 0.5, 0.5, 0.5]], "relaxed_in": "r²SCAN", "starting_structure": "a calculated one, made by putting other elements into a structure from the Materials Project or the Crystallography Open Database and relaxing it with the learned potential PET-OMat"}, "values": {"sites": {"Nb": {"Vzz_1e21_V_per_m2": -8.47, "asymmetry": 0.95, "Vzz_axis": "along ⟨100⟩", "isotope": "93Nb", "quadrupole_coupling_size_MHz": 65.6, "highest_NQR_line_MHz": 10.1}, "Ir": {"Vzz_1e21_V_per_m2": 0.0}, "Ga": {"Vzz_1e21_V_per_m2": 0.0}}}, "ground_state": {"method": "r²SCAN", "program": "dft", "energy_above_hull_meV_per_atom": 6, "magnetic_order": "none"}, "notes_on_the_results": {"notes": ["By Löwdin's projections, Nb's d orbitals hold 4.33 electrons, and dxy + dx²−y² − (dxz + dyz)/2 − dz² is +0.16, with z along the axis of Vzz. These counts move charge from anions to cations, so they compare only between sites with like neighbours, and to about 0.03 electron. A positive imbalance makes Vzz more positive, but uneven p orbitals, which aren't counted, often outweigh it.", "Where the asymmetry is near 1, Vzz's sign and axis say little."]}, "run_times": {"this_property": ["r²SCAN single point with electric field gradients (8 atoms, 2,662 k-points): 8 s on 16 vCPUs (AMD EPYC).", "r²SCAN single point with electric field gradients (8 atoms, 1,372 k-points): 16 s on 4 vCPUs (AMD EPYC).", "r²SCAN single point (8 atoms, 686 k-points): 12 s on 4 vCPUs (AMD EPYC).", "Together these used 4.0 vCPU-minutes."]}}